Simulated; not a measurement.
{"film": "amorphous Ga–Zn oxide (Ga:Zn = 5:1)", "defect": "an added H₂ molecule", "series": "H₂ molecules in amorphous Ga–Zn oxide (Ga:Zn = 5:1), from site to site", "method": "Plane-wave PAW DFT in our DFT code, at the one k-point (¼, ¼, ¼) and at the film's own fixed lattice. r²SCAN found the structures, with the middle of a smooth cutoff at 330 eV in the searches and then at 540 eV. HSE06, DD-PBE0 and HISS are single points at those structures, at 510 eV. DD-PBE0 has 1/ε∞ = 0.309 of exact exchange, by the film's calculated ε∞, and HISS is a double range-separated hybrid. An even number of electrons was relaxed without spin, and then tested for a lower magnetic state in r²SCAN, but in the hybrids only at saddles with a narrow gap. \"HSE06, relaxed\" is no single point, but has each structure converged again in HSE06. At each charge DFT relaxed starting structures about the site, and for a full shell that stayed there a learned potential proposed more. The lowest form at the site was taken, which needn't be the lowest in the cell. Where hops were searched, it then settled, step by step, into any lower minimum that it reaches with its electrons kept, either over less than 0.2 eV or, if that minimum is no hop away, by a way no higher than its lowest hop. Values are for the settled form unless they say otherwise. Only intact H₂ was searched, and a split pair may lie lower. Its turning is treated as a harmonic vibration, which is crude in a wide void. A formation energy has the Fermi level at the conduction edge, counts O from ½O₂ and H from ½H₂ at rest, and has Kumagai and Oba's correction for a charge's images. A level (q/q′) is the Fermi level at which those charges tie. Levels are counted from the same method's conduction edge in the perfect cell, with its atoms at rest, so a negative one is in the gap and a positive one in the band. That edge is at Γ, from a 2×2×2 mesh. Electrons that spread over more than a quarter of the atoms are the band's, and give no value. Atoms' shares and charges, lengths and harmonic wavenumbers are r²SCAN's. A free energy adds the ideal gas and three modes for each atom that comes or goes, and no other change in the film's vibrations or edges. To see whether the glass itself had relaxed, each full shell's form was undone, with any missing O put back in the best of up to 25 holes. A form one hop away wasn't, and may include such a gain. It's the end of one of the lowest few hops, and others may end lower. In, Ga and Zn count as bonded to O within 2.65, 2.35 and 2.5 Å, and to H within 2.45, 2.2 and 2.25. A bond to O is broken or made if it passes that by 0.15 Å on both sides. Coordinates are in Å from the O, the vacant site, the H or the middle of two H.", "film's_making": "The film is modelled by 8 cubic, periodic and stoichiometric cells of 174 atoms, with no surface and no hydrogen of their own. A learned potential cooled each from a melt, at 10 K/ps from 1,900 to 700 K, at no pressure. r²SCAN relaxed the cells to zero pressure, though a cube keeps a shear stress of about 1 GPa, and aged them: it put a vacancy (neutral, and +2) or a proton at each O, or a hydride beside each metal atom, relaxed, undid that and relaxed again, and kept any form that was over 0.04 eV lower with no O–O or metal–metal bond. A wider search can still find lower ones. A sputtered or ALD film isn't made so, and its structure may differ.", "known_errors": "At 34 sites r²SCAN's search was repeated with twice the effort and another seed. Of their 60 forms, 49 kept their energy within 0.05 eV. Seven came out lower, by up to 0.4 eV (about 30% of r²SCAN's gap), and four higher, by up to 0.75. Forms in five compositions were relaxed again in cells eight times as large, in r²SCAN at the lower cutoff and with no new search. Some bare vacancies then gave their electrons to the band, and fell by 0.4 to 1.5 eV (30% of r²SCAN's gap or more), so the small cell can hold forms that a film wouldn't. They were all three neutral ones whose filled level lay within 0.3 eV of the conduction edge, three of 13 from there to 0.7, and seven of nine at +1 within 0.6, but none of 13 deeper forms. With electrons kept at the defect, 39 levels moved by 0.05 eV (root mean square; 4% of that gap), and 81 formation energies by 0.06, but 20 others, in which more than five atoms move over 0.5 Å, by 0.18 (15%). At the same structures, 16 r²SCAN levels differed in VASP by 0.04 eV, and 40 formation energies by 0.07 (root mean squares; 3 and 5% of the gap). From each method's conduction edge, 29 levels lay on average 0.57 eV higher in r²SCAN than in the RPA with G₀W₀'s edge, and 0.40 higher in HSE06 (19 and 14% of G₀W₀'s gap). DD-PBE0's and HISS's differed from the RPA's by 2 and 5% of it (root mean squares), though their gaps are 17% wider.", "lab_check": "We found no measured energy of H₂ in such a film, so that is unchecked. In crystalline ZnO, r²SCAN's harmonic H–H stretch was 1.4% under the one that measured lines imply.", "cell": {"atoms": "Ga60 Zn12 O102", "side_Å": 12.8, "film's_density_g/cm³": 5.2}, "site": "cell 8, site 109, an O that was chosen beside its cell's widest void", "cell's_gap_eV": {"r²SCAN": 2.38, "HSE06": 3.63, "DD-PBE0": 4.95, "HISS": 4.63, "HSE06, relaxed": 3.66}, "charges": [{"charge": "0", "starting_structures": "32, of which 8 went to another place or bonding", "hydrogen_is": "H₂", "hydrogen": [{"nearest_O_Å": 2.42, "other_H_Å": 0.744, "Bader_charge_e": -0.02}, {"nearest_O_Å": 2.446, "other_H_Å": 0.744, "Bader_charge_e": 0.01}], "from_the_chosen_site_Å": 2.55, "film's_change": {"furthest_move": "O by 0.11 Å"}, "atoms_within_3.5_Å_xyz": "H 0.10 0.18 0.31; H -0.10 -0.18 -0.31; O -2.53 0.33 -0.47; O 0.63 -2.51 -0.44; O 1.62 2.01 0.78; Ga 2.34 1.23 -0.83; O 2.77 -0.23 0.28; Ga 1.29 -2.24 1.22; O 1.32 -0.89 2.45; O -1.13 2.00 1.97; O -0.02 -1.27 -2.79; Ga 0.05 2.95 0.91; O -0.48 1.44 -2.77; O 2.16 -0.12 -2.35; Ga -2.65 1.55 0.95; Ga 1.67 -2.00 -1.90; Ga -2.17 0.99 -2.18; Zn 2.47 0.67 2.04; O -0.99 3.17 -0.64; Ga -3.00 -1.52 -0.46", "H's_wavenumbers_cm⁻¹": [4364, 535, 496, 418, 328, 162], "formation_energy_eV": {"r²SCAN": 0.16, "HSE06": 0.28, "DD-PBE0": 0.25, "HISS": 0.21, "HSE06, relaxed": 0.28}, "to_add_for_a_free_energy_eV": {"for its H, against 0.05 bar of H₂": {"100 °C": 0.58, "250 °C": 0.78, "400 °C": 0.97}}}], "note_on_the_runs": "A run of rough relaxations has up to four, with the time of all and the steps of the longest.", "run_times": ["rough r²SCAN relaxations of a search, in our DFT code, 11 runs (174 to 176 atoms): 65 to 1,930 s each on 4 vCPUs (AMD EPYC, Intel Xeon).", "relaxations with a learned potential, and not DFT (176 atoms): 7 s on one shared H100.", "r²SCAN relaxation and single point, in our DFT code, 2 runs (174 to 176 atoms): 138 to 141 s each on 8 vCPUs (AMD EPYC).", "single points in HSE06, DD-PBE0, HISS, with the search for lower states, in our DFT code, 2 runs (174 to 176 atoms): 37 to 38 s each on one H100.", "HSE06 relaxation and single point, in our DFT code, 2 runs (174 to 176 atoms): 24 to 32 s each on one H100.", "r²SCAN force constants by finite differences, in our DFT code (176 atoms): 692 s on 8 vCPUs (AMD EPYC 9755).", "the molecule H₂ in each method, in our DFT code (2 atoms): 41 s on one H200.", "single points in r²SCAN, HSE06, DD-PBE0, HISS, with the search for lower states, in our DFT code (174 atoms): 127 s on one H100.", "single points in HSE06, with the search for lower states, in our DFT code (174 atoms): 49 s on one H100."]}